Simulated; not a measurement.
{"formula": "ZnF2", "space_group": "P4_2/mnm", "property": "the elastic constants, and the bulk, shear and Young's moduli", "method": {"name": "small strains, starting from the crystal as relaxed in optB86b-vdW", "program": "VASP 6.6.1", "run_in": "optB86b-vdW", "as_run": ["VASP strained the relaxed crystal, in optB86b-vdW."], "in_general": "The cell is strained slightly along each independent direction, its atoms are relaxed, and the elastic constants are read from the stresses, in the ground state's own method and magnetic order. The moduli are Hill's means for a dense polycrystal at 0 K. They say how a perfect crystal gives at first, and nothing of when it yields or breaks. Our DFT code, VASP or ABINIT gives the forces and stresses, and our own scripts fit the constants to them. Outside our DFT code they also relax the atoms, and they correct VASP's stress for its cutoff."}, "notes": ["VASP strained the relaxed crystal, in optB86b-vdW."], "caution": "Some of these results are doubtful; see the notes after them.", "structure": {"cell": {"a": 4.739, "c": 3.157}, "sites": [["Zn", "2a", 0, 0, 0], ["F", "4f", 0.3035, 0.3035, 0]], "relaxed_in": "optB86b-vdW", "starting_structure": "a measured one from the Crystallography Open Database"}, "values": {"bulk_modulus_in_GPa": 107, "shear_modulus_in_GPa": 34, "Young's_modulus_in_GPa": 92}, "notes_on_the_results": {"notes": ["Elastic constants in GPa (atoms relaxed under strains of about 1%, x along a and y in the plane of a and b): C₁₁ = 121, C₁₂ = 96.9, C₁₃ = 89.5, C₃₃ = 190, C₄₄ = 34.1, C₆₆ = 79.9.", "A polycrystal, by Hill's mean: bulk modulus 107 GPa, shear modulus 33.7 GPa, Young's modulus 91.5 GPa, Poisson's ratio 0.36. The crystal is so anisotropic that the mean is only a rough guide, since Reuss's and Voigt's bounds put the shear modulus between 27.5 and 39.9 GPa."]}, "run_times": {"this_calculation": ["The learned potential PET-OMat, finite-difference Hessian to precondition DFT's relaxation, 5 runs (6 atoms): 9 to 17 s each on 4 vCPUs, summing to 59 s.", "VASP, optB86b-vdW relaxation in a fixed cell for the elastic constants, 5 runs (6 atoms, 250 k-points): from 33 s (2 steps) to 1.9 min (3 steps) on 16 vCPUs, summing to 6.1 min.", "Together these used 1.7 vCPU-hours."]}}